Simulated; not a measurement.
{"formula": "Y2In", "space_group": "P6_3/mmc", "property": "magnetic moments under pressure", "method": {"name": "r²SCAN, from cells of slightly less and more volume with the shape and atoms relaxed, at 0 K", "program": "dft", "known_error": "In our tests of r²SCAN on three strongly magnetic metals, the net moment's fall with pressure was within 12% of the measured one in two of them, but three times too small in YFe₂, and in 29 crystals whose d ln m/d ln V was 1 or more, another meta-GGA found no magnetic order in half, and typically differed by a factor of two in the rest."}, "caution": "The crystal's structure or ground state is in some doubt; see the notes after the results.", "structure": {"cell": {"a": 5.39, "c": 6.775}, "sites": [["Y", "2a", 0, 0, 0], ["Y", "2c", "1/3", "2/3", 0.25], ["In", "2d", "1/3", "2/3", 0.75]], "relaxed_in": "r²SCAN", "starting_structure": "a measured one from the Crystallography Open Database"}, "values": {"log_moment_slope_with_log_volume": 0.14, "hydrostatic_bulk_modulus_GPa": 56.3}, "ground_state": {"method": "r²SCAN", "program": "dft", "energy_above_hull_meV_per_atom": 0, "magnetic_order": "ferromagnetic"}, "notes_on_the_results": {"notes": ["With 2% less and more volume (steps of 0.02 in ln V), and the shape and atoms relaxed, in the same magnetic order, the pressure changes by +1.17 and −1.08 GPa, which is a bulk modulus of 56.3 GPa. Each 1% of volume changes a by 0.30% and c by 0.41%.", "The integral of the spin density's size, which is 0.37 μB per atom, changes by −0.33% when squeezed and by +0.23% when stretched, so d ln m/d ln V is 0.14. The net moment changes by +0.003 and −0.004 μB per formula unit.", "The remaining notes are on the crystal's structure and ground state.", "DFT often gives a metal weak moments that the real one lacks, so this one's may not be real."]}, "run_times": {"this_property": ["r²SCAN relaxation in a fixed cell, 5 runs (6 atoms, 648 k-points, spin-polarised, 1 step): 11 to 27 s each on 16 vCPUs (AMD EPYC), summing to 89 s."]}}